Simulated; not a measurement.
{"formula": "Sr2CaBN3", "space_group": "P4/mmm", "property": "point defect", "of": {"defect": "Li on Ca's site"}, "method": {"name": "HSE06 supercell at one k-point, with the atoms held where r²SCAN left them after a search in PBEsol, and corrected for its size", "program": "VASP 6.6.1, with our DFT code for the band gap and the permittivities, and pydefect 0.10.1 for the correction"}, "notes": ["Charges from +3 to −1 were calculated, in a supercell of 56 atoms whose images lie 10.5 Å apart. There, at one mean-value k-point, away from Γ, VASP relaxed 18 defect structures with PBEsol, and then, with r²SCAN, the best at each charge that the defect held. A relaxation stops, often at its first step in the second functional, once it is predicted to gain under 4 meV more in the first or 8 meV in the second, and that gain is counted. One that runs out of steps may have up to 50 meV left. The size correction (after Kumagai and Oba) uses a static permittivity of 24 to 124 by axis.", "Each charge's spin was chosen at a k-point that splits degenerate levels, and in PBEsol unless another came close there, so a higher one may be the true one. Only the nearest neighbours are listed, so longer bonds may be left out.", "The remaining notes are on the crystal's structure and ground state.", "The gap in r²SCAN is typically 20 to 30% too narrow, by our tests."], "caution": "Some of these results are doubtful; see the notes after them.", "structure": {"cell": {"a": 3.716, "c": 8.379}, "sites": [["Sr", "2g", 0, 0, 0.2849], ["Ca", "1c", 0.5, 0.5, 0], ["B", "1d", 0.5, 0.5, 0.5], ["N", "1a", 0, 0, 0], ["N", "2h", 0.5, 0.5, 0.3392]], "relaxed_in": "r²SCAN", "starting_structure": "a calculated one, made by putting other elements into a structure from the Materials Project or the Crystallography Open Database and relaxing it with the learned potential PET-OMat"}, "values": {"host_band_gap_eV": 1.7, "stable_charges": null, "transition_levels": [{"charges": "+3/+2", "above_valence_band_eV": null, "below_conduction_band_eV": null}, {"charges": "+2/-1", "above_valence_band_eV": null, "below_conduction_band_eV": null}]}, "ground_state": {"method": "r²SCAN", "program": "our DFT code", "energy_above_hull_meV_per_atom": 18, "magnetic_order": "none"}, "notes_on_the_results": {"notes": ["VASP then ran HSE06 on four of the defect's structures and on the perfect cell, with the atoms held. Those are the states that were stable in r²SCAN or might become so, and the hybrid hasn't tested any other charge. The valence-band top is the perfect cell's highest level, moved by r²SCAN's step from its k-point to the true top, and the gap of 1.7 eV is HSE06's by our DFT code.", "The study in r²SCAN has these doubts. The closed shell at a charge of +1 came out unstable beside a stable open one, from whose structure it wasn't started. So a lower form or spin of it may have been missed, and its energy and levels aren't settled. That charge may be the lowest in mid-gap, so the energy there isn't settled. A charge of 0 may be stable too, since there is only a bound on its energy. The hybrid ran only on its structures, so a level beside a charge of +1 isn't settled here either.", "As the Fermi level rises through the gap, the defect's charge seems to go from +3 to +2, then −1. (+3/+2) isn't settled, and came out 0.60 eV above the valence-band top and 1.10 eV below the conduction-band bottom. (+2/−1) isn't settled: at a charge of 0, the search for a trapped hole found only one that has at most a quarter of its orbital on any one atom, and whose depth this method can't give. Such a carrier can still be a small polaron that one atom shares with its neighbours. By r²SCAN or r²SCAN+rVV10, with the self-interaction taken out, most that we examined had over two thirds of their orbital on seven atoms. Whatever that state's energy, the charges +1 and −1 cross 0.59 eV above the valence-band top and 1.11 eV below the conduction-band bottom, so the acceptor level is at least that deep. The charge of +2 may not be stable at all, since the state at a charge of 0 may lie lower.", "Counting from the valence-band top, the study from r²SCAN's energies, in the same gap, has (+3/+2) at 0.52 eV; (+2/−1) unsettled at 0.61 eV. Not all of that study's levels are settled.", "At a charge of −1, it has 2 N at 2.11 Å, where Ca had 6 N at 2.63 to 2.84 Å (of which 4 N are now 3.11 to 3.48 Å away), and lies 0.7 Å off the site. At a charge of +2, with one unpaired electron and 83% of the atoms' spin on two N, it has 4 N at 2.21 to 2.36 Å, where Ca had 6 N at 2.63 to 2.84 Å (of which 2 N are now 3.23 to 3.27 Å away), and lies 0.6 Å off the site, and 2 N atoms have moved 1.4 Å off their sites, and two N have formed a bond of 1.31 Å. At a charge of +3, with two unpaired electrons and 84% of the atoms' spin on two N, it has 4 N at 2.17 to 2.35 Å, where Ca had 6 N at 2.63 to 2.84 Å (of which 2 N are now 3.22 to 3.26 Å away), and lies 0.6 Å off the site, and 2 N atoms have moved 1.3 Å towards the defect's site, and two N have formed a bond of 1.27 Å.", "These further numbers aren't settled. By HSE06's own states, at +3, +2, +1 and −1, (+2/−1) lies 0.71 eV above the valence-band top."], "on_the_method": {"known_error": "Only two deep acceptors' levels were checked, which were 0.06 and 0.13 eV deeper than measured."}}, "run_times": {"this_property": ["Our DFT code, r²SCAN single point (7 atoms, 72 k-points): 5 s on 4 vCPUs (AMD EPYC).", "Our DFT code, HSE06 single point with band energies (7 atoms, 128 k-points, bands at 1 k-point): 24 s on 16 vCPUs (AMD EPYC).", "Our DFT code, r²SCAN single point with band energies (7 atoms, 216 k-points, bands at 4 k-points): 5 s on 4 vCPUs (AMD EPYC).", "Our DFT code, r²SCAN DFPT Γ-point phonons, permittivity and Born charges with their ground state (7 atoms, 196 k-points, further k-points of its own for the field's response): 16 s on 16 vCPUs (AMD EPYC).", "Our DFT code, r²SCAN DFPT Γ-point phonons with their ground state (7 atoms, 768 k-points): 27 s on 16 vCPUs (AMD EPYC).", "pydefect, finite-size charge corrections, 29 runs: 2 to 4 s each on 4 vCPUs, summing to 72 s.", "Its runs, timed or not, include those on the perfect crystal, and the semilocal search for the defect's structures."]}}